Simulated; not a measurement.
{"formula": "Pd6Bi2P", "space_group": "Fm-3m", "property": "plasma frequency and Fermi velocity", "method": {"name": "r²SCAN", "program": "The DFT code and BoltzTraP2 26.3.1", "known_error": "In our tests on 28 metals, its plasma frequencies missed the measured ones by 13% in the median and were mostly too high, most of all in the magnets Fe and FeSn, at 1.7 and 2.6 times the measured."}, "notes": ["BoltzTraP2 interpolated the bands from 120 irreducible k-points. The sums over the Fermi surface are at 300 K, without spin–orbit coupling. The plasma frequency is Drude's, unscreened. All electrons are taken to have one mean free path λ, which isn't calculated. Correlations that make electrons heavier are left out."], "structure": {"cell": {"a": 8.617}, "sites": [["Pd", "24e", 0.2645, 0, 0], ["Bi", "8c", 0.25, 0.25, 0.25], ["P", "4a", 0, 0, 0]], "relaxed_in": "r²SCAN", "starting_structure": "a calculated one from the Alexandria database"}, "values": {"plasma_frequency_eV": 4.34, "rms_fermi_velocity_1e5_m_per_s": 6.97, "resistivity_times_mean_free_path_1e-16_ohm_m2": 19.3}, "ground_state": {"method": "r²SCAN", "program": "dft", "energy_above_hull_meV_per_atom": 64, "magnetic_order": "none"}, "notes_on_the_results": {"notes": ["On their own k-mesh, these sums have 0.26 states per eV and atom at the Fermi level."]}, "run_times": {"this_property": ["r²SCAN single point with band energies, 3 runs (9 atoms, 7×7×7 k-mesh): from 14 s (bands at 29 k-points) to 32 s (bands at 120 k-points) on 4 vCPUs (Intel Xeon), summing to 66 s.", "r²SCAN single point with band energies, 2 runs (9 atoms, 7×7×7 k-mesh, bands at 320 k-points): 23 to 27 s each on 16 vCPUs (Intel Xeon).", "BoltzTraP2, band interpolation and Boltzmann transport, 3 runs (9 atoms): from 5 s (5 bands, 29 irreducible k-points) to 6 s (5 bands, 120 irreducible k-points) on 4 vCPUs (AMD EPYC), summing to 16 s.", "Together these used 19 vCPU-minutes."]}}